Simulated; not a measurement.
{"what": "The passage of one Au atom through monolayer 1H-NbS₂ with two S vacancies, one in each face and as close as they can be.", "series": ["Metals through monolayer 1H-NbS₂ with two S vacancies, one in each face and as close as they can be (the metal changes)", "Au through openings in monolayer 1H-NbS₂ (the opening changes)", "Au through sheets with two chalcogen vacancies, one in each face and as close as they can be (the sheet changes)"], "method": "Plane-wave PAW DFT in our DFT code, with a smooth cutoff about 420 eV, Gaussian smearing of 0.1 eV, a dipole correction and a search for lower electronic states at each minimum and top. Structures, and every value that names no other method, are from rev-vdW-DF2 on a shifted 2×2 k-mesh, at its own lattice constant. The values of r²SCAN+rVV10, RPBE are single points at those structures, and not their own minima or saddles. RPBE has no dispersion. In our tests r²SCAN+rVV10 made cells of this sheet magnetic with no guest, which is probably false and makes that method's values noisy. Each value under energies includes the change that rev-vdW-DF2 gave on a shifted 4×4 k-mesh. The periodic cell is neutral, with one guest, and the sheet free-standing, with no substrate, metal film or field. Energies are static, with no zero-point or thermal terms, and with collinear spin and no spin–orbit coupling.", "search": "The learned potential PET-MAD-S 1.6 proposed the structures: it dropped the atom on up to ten spots of each face (or of one, where they're alike) and put it at 16 random places in the sheet, all within 2.5 Å of the defect's middle, and relaxed 13 ways through, of which 2 had their minima relaxed in DFT. The minima and tops given here were then relaxed in rev-vdW-DF2, with every atom free and the cell fixed, the tops by a climbing elastic band. The atom was also dropped into the widest channel in rev-vdW-DF2 itself. The path is the lowest over all those hops, which may be joined through copies by symmetry. Hops that looked far lower than the highest weren't climbed. No path was tried on which the atom stays behind in place of one of the sheet's, so a lower route may exist.", "lab_check": "The barriers are unchecked, as we found no measured one for a metal's passage through a known opening. Against related measurements, mostly on supported sheets or bulk crystals, r²SCAN+rVV10 missed two of our marks. Taking a top under the free atom's energy plus 0.3 eV as passable, it gave 4 of 5 reported outcomes (3 of them inferred with DFT's help), but not the only one that was blocked, Au at bilayer silica. For K on graphene it gave a binding 46% (0.46 eV) stronger, and a height just over 7% lower, than those on graphite, against marks of 25% and 7%. It met our marks on 6 bond lengths in graphene's holes (1.2% off on average; 4 are EXAFS fits of N-doped carbon powders) and on adatoms' sites and magnetism (5 of 6 right, but not Co's site).", "known_errors": "The search can miss a lower path or minimum. A second one, with other random starts and twice the effort, moved 5 of 58 random cases' barriers by over 0.1 eV: one down by 0.4 eV (53%), and four up by 8 to 14%. Another learned potential led DFT to a barrier over 0.1 eV lower in 2 of 27 (by 4 to 5%), and to such a deeper minimum in 1 of 28 (by 7% of its binding). Cells about twice as large moved 10 barriers by 0.05 eV on average (1.5% of their mean, but 45% of the smallest), and their binding energies by up to 7%, though the cases that depend most on the k-mesh weren't among them. In 4 cases VASP, on the same structures, differed by up to 0.02 eV in the barrier (at most 8%) and up to 0.13 eV in the binding energy (29% of that one).", "definitions": "A minimum counts if the guest has pulled none of the sheet's atoms from its place and lies within 3.3 Å of the defect's axis, or else only where no other was found. A landing is the lowest such one that an atom dropped from that side relaxed into, which can lie within the sheet, or at which the proposed paths stopped at over 2.1 Å from the middle on that side, if the way from there has the same top. A barrier is the path's top over that landing, so it leaves out the energy to get away again afterwards. The binding energy is the free atom's and the empty sheet's, less that of the deepest minimum that counts, which needn't lie on the path. A height is over the sheet's middle plane, as that lies about the atom. The solid metal is fcc Au.", "empty_sheet": {"cell": "Nb16S30", "unstrained_lattice_constant_A": 3.332, "faces_are_alike": true, "widest_straight_channel_radius_to_the_nuclei_A": 1.89, "cell_moment_muB": {"rev-vdW-DF2": 0.0, "r²SCAN+rVV10": 1.86, "RPBE": 0.6}, "work_function_of_the_upper_face_eV": 6.1, "about": "This is the lowest form that was found from starts near the plain cut. One whose atoms have hopped to other sites could be lower.", "largest_move_as_the_opening_relaxed_A": 0.08}, "free_atom_moment_muB": {"rev-vdW-DF2": 1.0, "r²SCAN+rVV10": 1.0, "RPBE": 1.0}, "outcome": "In rev-vdW-DF2 the opening holds the atom 2.0 eV more tightly than the perfect sheet does, so getting away costs more than passing.", "energies": {"barrier_from_above_eV": {"rev-vdW-DF2": 1.36, "r²SCAN+rVV10": 1.38, "RPBE": 1.58}, "binding_energy_eV": {"rev-vdW-DF2": 4.03, "r²SCAN+rVV10": 4.35, "RPBE": 3.04}, "top_over_the_free_atom_eV": {"rev-vdW-DF2": -2.67, "r²SCAN+rVV10": -2.96, "RPBE": -1.45}, "deepest_minimum_over_the_solid_metal_eV": {"rev-vdW-DF2": -0.66}, "top_over_the_solid_metal_eV": {"rev-vdW-DF2": 0.7}, "deepest_minimum_over_an_adatom_on_the_perfect_sheet_eV": {"rev-vdW-DF2": -2.02, "r²SCAN+rVV10": -2.47, "RPBE": -1.9}, "top_over_an_adatom_on_the_perfect_sheet_eV": {"rev-vdW-DF2": -0.66, "r²SCAN+rVV10": -1.09, "RPBE": -0.32}}, "agreement": {"barrier_from_above": "The 3 functionals span 0.22 eV (16% of rev-vdW-DF2's value), and agree on the sign.", "binding_energy": "The 3 functionals span 1.31 eV (33% of rev-vdW-DF2's value), and agree on the sign.", "top_over_the_free_atom": "The 3 functionals span 1.51 eV (57% of rev-vdW-DF2's value), and agree on the sign."}, "rates": {"about": "log₁₀ of the passages a second of an atom at the upper landing, by Arrhenius's law with an assumed, and not calculated, attempt frequency of 10¹³ per second. It leaves out getting away on the far side, and the atom's leaving by easier ways.", "at_100_C": {"rev-vdW-DF2": -5.4, "r²SCAN+rVV10": -5.6, "RPBE": -8.3, "spread_in_decades": 3.0}, "at_400_C": {"rev-vdW-DF2": 2.8, "r²SCAN+rVV10": 2.7, "RPBE": 1.2, "spread_in_decades": 1.6}}, "landing_from_above": {"height_A": 1.62, "nearest_neighbours_A": {"Nb": [2.71, 2.71, 2.71]}, "guest_hirshfeld_moment_muB": 0.0, "guest_bader_charge_e": -0.51, "largest_move_of_a_sheet_atom_A": 0.27, "cell_moment_muB": {"rev-vdW-DF2": 0.0, "r²SCAN+rVV10": 1.03, "RPBE": 0.0}, "work_function_of_the_upper_face_eV": 5.95}, "top_of_the_path": {"height_A": -0.06, "nearest_neighbours_A": {"Nb": [2.53, 2.53, 2.53]}, "guest_hirshfeld_moment_muB": 0.0, "guest_bader_charge_e": -0.68, "largest_move_of_a_sheet_atom_A": 0.93, "cell_moment_muB": {"rev-vdW-DF2": 0.0, "r²SCAN+rVV10": 3.07, "RPBE": 0.0}, "work_function_of_the_upper_face_eV": 5.95, "energy_of_bending_the_sheet_alone_eV": 1.43}, "path": {"about": "From above to below, in rev-vdW-DF2, without the finer mesh. Energies count from the landing from above, and the images' include the smearing's entropy.", "steps": [{"minimum_eV": 0.0, "height_A": 1.62, "nearest_neighbours_A": {"Nb": [2.71, 2.71, 2.71]}}, {"hop": "climbed", "top_eV": 1.37, "images_height_A": [1.62, 1.4, 0.74, -0.06, -0.67, -1.18, -1.48, -1.62], "images_eV": [0.0, 0.17, 0.95, 1.36, 0.93, 0.41, 0.11, 0.0], "images_cell_moment_muB": [0, 0, 0, 0, 0, 0, 0, 0]}, {"minimum_eV": 0.0, "height_A": -1.62, "nearest_neighbours_A": {"Nb": [2.71, 2.71, 2.71]}}], "crosses_this_far_from_the_axis_A": 0.1}, "structures": {"about": "Cartesian positions in Å, from rev-vdW-DF2, of the guest and of 24 of the sheet's atoms about its way.", "cell": [[13.329, 0.0, 0.0], [-6.664, 11.543, 0.0], [0.0, 0.0, 17.0]], "empty": ["Nb -1.64 0.95 0.00", "Nb -3.34 3.89 0.00", "S -1.66 2.81 1.55", "S -1.66 2.81 -1.55", "Nb 1.71 -4.84 0.00", "Nb 0.00 -1.89 0.00", "S 1.60 -2.84 1.55", "S 1.60 -2.84 -1.55", "Nb 1.64 0.94 0.00", "S 3.26 0.03 1.55", "S 3.26 0.03 -1.55", "Nb -0.01 3.82 0.00", "S 1.65 2.81 1.55", "S 1.65 2.81 -1.55", "Nb 3.32 -1.92 0.00", "Nb 5.05 0.94 0.00", "Nb 3.34 3.89 0.00", "Nb -5.04 0.94 0.00", "S -3.26 0.03 1.55", "S -3.26 0.03 -1.55", "Nb -1.69 -4.84 0.00", "Nb -3.31 -1.91 0.00", "S -1.61 -2.84 1.55", "S -1.61 -2.84 -1.55"], "landing_from_above": ["Au 0.00 0.00 1.61", "Nb -1.87 1.08 -0.03", "Nb -3.36 3.80 0.00", "S -1.66 2.89 1.59", "S -1.65 2.88 -1.61", "Nb 1.61 -4.81 0.00", "Nb 0.00 -2.16 -0.03", "S 1.67 -2.89 1.59", "S 1.67 -2.87 -1.61", "Nb 1.87 1.08 -0.03", "S 3.33 -0.01 1.59", "S 3.32 -0.01 -1.61", "Nb 0.00 3.84 0.01", "S 1.66 2.89 1.59", "S 1.65 2.88 -1.61", "Nb 3.32 -1.92 0.01", "Nb 4.97 1.01 0.00", "Nb 3.36 3.80 0.00", "Nb -4.97 1.01 0.00", "S -3.33 -0.01 1.59", "S -3.32 -0.01 -1.61", "Nb -1.61 -4.81 0.00", "Nb -3.32 -1.92 0.01", "S -1.67 -2.88 1.59", "S -1.67 -2.87 -1.61"], "top_of_the_path": ["Au -0.02 -0.08 -0.07", "Nb -2.12 1.25 0.39", "Nb -3.38 3.86 0.06", "S -1.68 3.07 1.82", "S -1.64 2.82 -1.42", "Nb 1.65 -4.87 -0.12", "Nb 0.00 -2.54 -0.67", "S 1.55 -2.84 1.30", "S 1.93 -2.99 -1.89", "Nb 2.10 1.24 0.30", "S 3.42 -0.12 1.71", "S 3.33 0.07 -1.52", "Nb 0.00 3.88 0.11", "S 1.70 3.04 1.78", "S 1.63 2.85 -1.47", "Nb 3.37 -1.93 -0.07", "Nb 5.01 1.01 0.08", "Nb 3.38 3.85 0.04", "Nb -5.02 1.01 0.09", "S -3.44 -0.14 1.75", "S -3.31 0.08 -1.48", "Nb -1.64 -4.87 -0.12", "Nb -3.37 -1.92 -0.07", "S -1.56 -2.85 1.30", "S -1.93 -2.99 -1.88"]}, "run_times": ["relaxation with rev-vdW-DF2 in our DFT code (3 atoms): 11 s on 8 vCPUs (AMD EPYC).", "starting structures, relaxed by the learned potential PET-MAD-S 1.6 (46 atoms): 42 s on 4 vCPUs (AMD EPYC).", "rev-vdW-DF2 relaxations in our DFT code, with searches for lower electronic states, 18 runs (46 to 47 atoms): 75 to 195 s each on 16 vCPUs (AMD EPYC, Intel Xeon).", "a search for resting places and paths, by the learned potential PET-MAD-S 1.6 (47 atoms): 694 s on 8 vCPUs (AMD EPYC).", "rev-vdW-DF2 climbing elastic band in our DFT code, with a search for lower electronic states at its top, 2 runs (47 atoms): 212 to 348 s each on 16 vCPUs (AMD EPYC, Intel Xeon).", "single points in our DFT code, with searches for lower electronic states, by rev-vdW-DF2, r²SCAN+rVV10, RPBE, 4 runs (1 to 47 atoms): 34 to 2,364 s each on 16 vCPUs (AMD EPYC).", "single points in our DFT code, with searches for lower electronic states, by rev-vdW-DF2 (46 atoms): 88 s on 16 vCPUs (AMD EPYC).", "rev-vdW-DF2 relaxation of the solid metal in our DFT code (1 atoms): 13 s on 8 vCPUs (AMD EPYC)."]}